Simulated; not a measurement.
{"material": "amorphous Ba₀.₈La₀.₂O₁.₁ on Si", "family": "amorphous insulators on silicon, germanium and other cubic channels", "design": {"channel": "Si", "host": "Ba", "guest": "La", "share": 0.2, "nitrogen": 0}, "what": "one cell of amorphous Ba₀.₈La₀.₂O₁.₁", "formula": "Ba32La8O44", "method": "Quenched from the melt with the learned potential PET-MAD, which also gave the vibrations, and relaxed with its cell in r²SCAN (our DFT code). The gap with vibrations is from one snapshot, so its difference from the gap at rest is noisy. A gap is at Γ. It passes over one filled level for every 20 anions, and up to as many empty ones that are spread over fewer than ten atoms. Our DFT code is version 0.2.0, and VASP is version 6.6.1, in our patched build r10. PET-MAD gives forces in two ways, as the gradient of its energy and by a quicker direct prediction, which needn't agree with it. This cell was quenched with the gradient, and the glasses in the method's own check against measurements with the direct forces. The optical permittivity is from r²SCAN in VASP.", "check_against_measurements": {"summary": "This method failed its check, against internal photoemission from one group on 12 channels and photoemission from seven groups on silicon. Between channels, a change in the insulator's conduction edge over the channel's valence edge was 0.68 eV off (root mean square), where 0.5 was allowed and predicting no change gives 0.70. A change of insulator was 0.69 eV off for electrons, against 0.64, and 0.87 for holes, against 0.92. Without silica, both were about twice as far off as predicting no change. Against internal photoemission, the conduction edges of insulators other than silica lay 0.5 eV too low on silicon, on average, and 0.5 eV too high on germanium. Barriers for holes were 0.7 eV too high on average, and Al₂O₃'s and HfO₂'s on silicon 0.9 to 2.3 eV too high. Nine of the alloy channels weren't compared, SiGe among them. The channel's gap, which the barrier for electrons subtracts, is unchecked, as are the density, the permittivity and the bonds.", "properties": {}}, "caveats": ["By our own rule, a cell is partly crystallised if its cations' strongest Bragg peak is over half a perfect crystal's. Glassy ones have 0.15 to 0.4 of it, and some lie between.", "The hybrid's gaps of these glasses can miss those of real films by about 2 eV either way. Silica's is 9.9 eV against a measured 8.9 (Afanas'ev and Stesmans, 2000)."], "quench_ps": 13.8, "partly_crystallised": false, "density_g_cm3": 5.185, "optical_permittivity_zz": 3.721, "gap_ev": {"r2scan": 2.415, "hse06": 3.26, "dielectric_dependent_pbe0": 4.127, "dielectric_dependent_pbe0_with_vibrations": 3.987}, "cations": {"Ba": {"anions_around": 4.969, "median_bond_angstrom": 2.679}, "La": {"anions_around": 5.125, "median_bond_angstrom": 2.373}}, "largest_force_left_ev_angstrom": 0.053, "structure_from_learned_potential": {"lattice_angstrom": [[12.684, 0.0, 0.0], [0.0, 12.684, 0.0], [0.0, 0.0, 12.684]], "sites_fractional": [["Ba", 0.5892, 0.9405, 0.5436], ["O", 0.4776, 0.1769, 0.3442], ["Ba", 0.7908, 0.5487, 0.3424], ["O", 0.0745, 0.5969, 0.6685], ["La", 0.032, 0.6903, 0.5193], ["Ba", 0.8012, 0.3203, 0.1721], ["La", 0.3774, 0.1242, 0.5027], ["Ba", 0.0851, 0.4731, 0.2665], ["O", 0.6872, 0.9234, 0.3544], ["O", 0.5661, 0.8016, 0.0989], ["O", 0.8668, 0.2944, 0.9739], ["O", 0.0901, 0.1058, 0.0612], ["O", 0.6086, 0.2689, 0.8419], ["O", 0.1313, 0.5455, 0.042], ["Ba", 0.7223, 0.6979, 0.6286], ["Ba", 0.7271, 0.4175, 0.8748], ["O", 0.1396, 0.3259, 0.9002], ["Ba", 0.3023, 0.4493, 0.9993], ["Ba", 0.718, 0.9217, 0.1389], ["La", 0.9338, 0.474, 0.6718], ["O", 0.3501, 0.479, 0.8195], ["O", 0.9101, 0.0329, 0.7779], ["O", 0.8316, 0.3255, 0.7158], ["La", 0.3495, 0.7972, 0.5763], ["O", 0.6496, 0.6634, 0.8699], ["Ba", 0.5667, 0.8373, 0.8982], ["O", 0.3374, 0.6182, 0.5762], ["O", 0.492, 0.1025, 0.6524], ["O", 0.8218, 0.1127, 0.1865], ["Ba", 0.1028, 0.6495, 0.8584], ["O", 0.2112, 0.0163, 0.8607], ["Ba", 0.7066, 0.3402, 0.5571], ["Ba", 0.5278, 0.3902, 0.2525], ["O", 0.2255, 0.1119, 0.3751], ["O", 0.922, 0.4812, 0.1553], ["Ba", 0.0188, 0.1153, 0.2426], ["La", 0.3779, 0.0133, 0.7723], ["O", 0.0115, 0.7998, 0.9456], ["Ba", 0.9952, 0.2202, 0.7516], ["Ba", 0.2341, 0.4627, 0.6521], ["Ba", 0.5389, 0.2125, 0.006], ["O", 0.7124, 0.9852, 0.945], ["O", 0.3426, 0.2661, 0.0901], ["Ba", 0.3476, 0.1202, 0.2222], ["Ba", 0.8373, 0.8577, 0.8454], ["Ba", 0.4813, 0.609, 0.7562], ["O", 0.7055, 0.894, 0.6951], ["Ba", 0.8766, 0.8404, 0.3364], ["Ba", 0.6925, 0.1124, 0.7541], ["O", 0.623, 0.3869, 0.0837], ["O", 0.9399, 0.524, 0.8571], ["O", 0.1584, 0.8158, 0.5434], ["Ba", 0.1357, 0.9151, 0.0347], ["O", 0.8252, 0.5361, 0.5407], ["Ba", 0.6784, 0.1318, 0.3505], ["Ba", 0.1932, 0.9153, 0.3771], ["La", 0.0011, 0.418, 0.9866], ["Ba", 0.11, 0.9584, 0.6913], ["Ba", 0.4922, 0.5479, 0.48], ["Ba", 0.8654, 0.9991, 0.5781], ["Ba", 0.4496, 0.3051, 0.7307], ["O", 0.0601, 0.3577, 0.6137], ["O", 0.5655, 0.4627, 0.6426], ["Ba", 0.5369, 0.7852, 0.3103], ["O", 0.2912, 0.9986, 0.6171], ["Ba", 0.8866, 0.1038, 0.9859], ["O", 0.0011, 0.6413, 0.3457], ["Ba", 0.9822, 0.6873, 0.1325], ["O", 0.2999, 0.2763, 0.5578], ["O", 0.0454, 0.2989, 0.3316], ["O", 0.5835, 0.5818, 0.2883], ["O", 0.048, 0.9023, 0.2274], ["Ba", 0.6563, 0.6245, 0.0891], ["O", 0.3914, 0.8926, 0.4185], ["O", 0.4156, 0.8288, 0.7497], ["O", 0.551, 0.7282, 0.5311], ["La", 0.1221, 0.2379, 0.4859], ["O", 0.7194, 0.1232, 0.5416], ["O", 0.8894, 0.7959, 0.5381], ["La", 0.2264, 0.1813, 0.9581], ["O", 0.0381, 0.1063, 0.5751], ["O", 0.6974, 0.3588, 0.3478], ["O", 0.3923, 0.1668, 0.8771], ["O", 0.7982, 0.7331, 0.1875]]}, "structure_after_r2scan": {"lattice_angstrom": [[13.219, -0.059, -0.102], [-0.059, 12.034, 0.074], [-0.102, 0.074, 12.502]], "sites_fractional": [["Ba", 0.5771, 0.9467, 0.561], ["O", 0.4849, 0.1884, 0.3495], ["Ba", 0.7888, 0.5544, 0.3428], ["O", 0.0736, 0.5679, 0.6655], ["La", 0.0052, 0.6828, 0.5301], ["Ba", 0.8198, 0.3033, 0.1816], ["La", 0.3635, 0.1319, 0.4874], ["Ba", 0.0695, 0.5091, 0.2786], ["O", 0.6777, 0.9146, 0.3714], ["O", 0.5449, 0.7942, 0.0771], ["O", 0.9576, 0.2319, 0.0303], ["O", 0.2022, 0.1013, 0.0871], ["O", 0.6132, 0.288, 0.836], ["O", 0.1256, 0.5588, 0.0745], ["Ba", 0.6976, 0.6749, 0.6311], ["Ba", 0.7299, 0.4417, 0.8812], ["O", 0.1529, 0.3675, 0.9139], ["Ba", 0.3051, 0.4801, 0.0193], ["Ba", 0.6503, 0.9477, 0.1463], ["La", 0.94, 0.4429, 0.6846], ["O", 0.361, 0.4663, 0.8356], ["O", 0.9057, 0.0234, 0.7776], ["O", 0.8335, 0.3075, 0.7528], ["La", 0.333, 0.7854, 0.5619], ["O", 0.6638, 0.6589, 0.8512], ["Ba", 0.5797, 0.855, 0.8737], ["O", 0.3391, 0.5922, 0.5957], ["O", 0.4662, 0.1061, 0.6424], ["O", 0.8186, 0.0815, 0.2075], ["Ba", 0.1086, 0.6349, 0.8519], ["O", 0.1907, 0.0522, 0.8412], ["Ba", 0.7151, 0.3453, 0.5657], ["Ba", 0.5499, 0.3882, 0.2394], ["O", 0.2237, 0.1241, 0.3557], ["O", 0.9141, 0.4933, 0.1625], ["Ba", 0.0537, 0.1427, 0.2063], ["La", 0.3539, 0.0144, 0.7567], ["O", 0.0258, 0.8001, 0.9211], ["Ba", 0.005, 0.1948, 0.8145], ["Ba", 0.2257, 0.4339, 0.677], ["Ba", 0.5536, 0.2113, 0.9993], ["O", 0.6808, 0.0301, 0.9633], ["O", 0.3714, 0.294, 0.0864], ["Ba", 0.3549, 0.1245, 0.2099], ["Ba", 0.8556, 0.8148, 0.8171], ["Ba", 0.4688, 0.6137, 0.7589], ["O", 0.6935, 0.8895, 0.7037], ["Ba", 0.8701, 0.8944, 0.3038], ["Ba", 0.717, 0.1231, 0.7728], ["O", 0.6621, 0.3826, 0.0794], ["O", 0.9417, 0.5201, 0.8661], ["O", 0.1513, 0.7893, 0.5363], ["Ba", 0.1609, 0.9165, 0.0112], ["O", 0.842, 0.5365, 0.5495], ["Ba", 0.6726, 0.1347, 0.3631], ["Ba", 0.1643, 0.9195, 0.3721], ["La", 0.01, 0.4214, 0.0084], ["Ba", 0.0948, 0.9451, 0.6677], ["Ba", 0.4733, 0.5289, 0.4786], ["Ba", 0.8537, 0.9974, 0.5767], ["Ba", 0.4633, 0.3066, 0.7266], ["O", 0.0521, 0.3037, 0.6394], ["O", 0.5798, 0.4804, 0.632], ["Ba", 0.5236, 0.7809, 0.3236], ["O", 0.273, 0.9897, 0.5943], ["Ba", 0.8761, 0.0249, 0.0248], ["O", 0.9637, 0.685, 0.3442], ["Ba", 0.968, 0.7162, 0.1113], ["O", 0.2805, 0.2789, 0.5486], ["O", 0.0433, 0.315, 0.3344], ["O", 0.593, 0.5858, 0.2864], ["O", 0.0309, 0.9226, 0.1674], ["Ba", 0.6641, 0.6439, 0.0801], ["O", 0.3568, 0.8653, 0.3941], ["O", 0.4095, 0.8313, 0.7447], ["O", 0.5262, 0.7246, 0.5271], ["La", 0.108, 0.2209, 0.4797], ["O", 0.7088, 0.1308, 0.5557], ["O", 0.9158, 0.7985, 0.6281], ["La", 0.2546, 0.2096, 0.9486], ["O", 0.0295, 0.042, 0.4872], ["O", 0.7127, 0.3551, 0.3527], ["O", 0.4044, 0.1555, 0.8763], ["O", 0.7915, 0.8077, 0.1272]]}, "run_times": ["r²SCAN and HSE06 on the channel's crystal in our DFT code (8 atoms): 26 s on 16 vCPUs (Intel Xeon).", "melt and quench of the insulator on the channel with PET-MAD, 10 runs (209 atoms): 511 to 1,173 s each on 16 vCPUs (AMD EPYC, Intel Xeon).", "r²SCAN relaxation of the stack in our DFT code, 10 runs (209 atoms): 166 to 552 s each on 16 vCPUs (AMD EPYC, Intel Xeon).", "melt, quench and vibrations of the glass with PET-MAD, on its energy's gradient, 6 runs (84 atoms): 1,985 to 2,162 s each on 4 vCPUs (AMD EPYC).", "r²SCAN relaxation of the glass in our DFT code, 6 runs (84 atoms): 263 to 929 s each on 16 vCPUs (AMD EPYC, Intel Xeon).", "levels of the glass in our DFT code, once with HSE06 and twice with dielectric-dependent PBE0, 6 runs (84 atoms): 376 to 564 s each on 16 vCPUs (Intel Xeon)."]}